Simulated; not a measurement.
{"formula": "Li8CoO6", "space_group": "P6_3cm", "property": "phonon spectrum", "method": {"name": "harmonic phonons by finite displacements in r²SCAN+U", "program": "The DFT code for the forces and phonopy 4.13 for the interpolation, with our own scripts for the force constants and sums", "known_error": "In our tests of r²SCAN on magnetic insulators, mostly with a U, the highest optical frequency at Γ, without any longitudinal shift, was typically 1% from the measured one and at worst 35% (17 crystals), and the entropy, which lacks the spins' part, up to 22% too low (4)."}, "notes": ["The force constants are from frozen waves at 4 distinct wavevectors, on a superlattice that is at least 10 Å across.", "The LO–TO splitting is from Born charges and ε∞ found by perturbation theory with PBEsol+U, on the crystal as relaxed in PBEsol+U, with a U of 3.32 eV on Co, so the longitudinal modes and the highest frequency are less sure than the rest.", "The optical frequencies at Γ are without the shift of the longitudinal modes.", "The sums over the modes are given whether or not the crystal survives to each temperature, and leave out anharmonicity, thermal expansion and the spins' part.", "An instability between the calculated wavevectors could be missed, as could a weak one to a uniform strain.", "The Debye temperature is that of a Debye spectrum with the same mean frequency, and can lie far from the usual one, which rests on the sound waves.", "The dispersion's lines are in the reciprocal axes of the conventional cell, and run from Γ up to the wave that doubles the primitive cell. A point with * is interpolated, which is least sure for the lowest branches, and can make a real mode imaginary. At ζ = 0 the longitudinal modes have their shift for that direction.", "The remaining notes are on the crystal's structure and ground state.", "In our tests on oxides, the gap in r²SCAN with a U missed measured ones by 0.5 eV on average, and was about as often too wide as too narrow.", "r²SCAN+U can choose the wrong magnetic order, or give one to a crystal that really has none."], "structure": {"cell": {"a": 5.475, "c": 10.711}, "sites": [["Li", "4b", "1/3", "2/3", 0], ["Li", "6c", 0.3135, 0, 0.139], ["Li", "6c", 0.3912, 0, 0.7788], ["Co", "2a", 0, 0, 0.4106], ["O", "2a", 0, 0, 0.2395], ["O", "4b", "1/3", "2/3", 0.1902], ["O", "6c", 0.3123, 0, 0.9575]], "relaxed_in": "r²SCAN+U (U = 2.3 eV on Co)", "starting_structure": "a calculated one from the Materials Project"}, "values": {"has_imaginary_modes": false, "highest_frequency_cm-1": 750, "optical_frequencies_at_gamma_cm-1": [120, 120, 150, 150, 169, 188, 188, 220, 230, 234, 234, 251, 251, 254, 260, 275, 275, 278, 278, 284, 307, 310, 314, 318, 318, 321, 321, 323, 347, 371, 373, 373, 374, 385, 385, 389, 389, 400, 400, 420, 420, 422, 429, 430, 430, 438, 441, 441, 449, 453, 453, 458, 459, 459, 467, 467, 474, 474, 483, 483, 504, 504, 506, 509, 509, 540, 559, 559, 559, 559, 567, 585, 588, 598, 603, 603, 603, 603, 642, 644, 682, 682, 682, 682, 700, 718, 729], "highest_longitudinal_frequency_at_gamma_cm-1": 734, "frequencies_at_zone_boundary_cm-1": {"A": [72, 72, 72, 72, 112, 112, 176, 176, 176, 176, 227, 227, 242, 242, 242, 242, 244, 244, 279, 279, 279, 279, 311, 311, 319, 319, 320, 320, 320, 320, 347, 347, 361, 361, 366, 366, 366, 366, 405, 405, 405, 405, 428, 428, 428, 428, 437, 437, 444, 444, 446, 446, 446, 446, 464, 464, 464, 464, 478, 478, 478, 478, 493, 493, 506, 506, 506, 506, 559, 559, 559, 559, 576, 576, 587, 587, 603, 603, 603, 603, 636, 636, 682, 682, 682, 682, 700, 700, 729, 729], "M": [132, 139, 152, 152, 155, 158, 169, 170, 192, 200, 208, 212, 220, 224, 244, 249, 250, 251, 269, 272, 279, 288, 290, 292, 294, 308, 313, 325, 327, 337, 339, 342, 344, 345, 359, 362, 364, 368, 374, 378, 379, 393, 404, 405, 409, 411, 420, 428, 430, 434, 441, 443, 444, 447, 451, 462, 466, 469, 484, 484, 488, 500, 508, 509, 509, 526, 528, 534, 537, 544, 550, 552, 554, 556, 570, 599, 609, 623, 629, 638, 639, 647, 652, 658, 696, 702, 727, 728, 741, 748], "L": [138, 138, 150, 150, 152, 152, 176, 176, 187, 187, 217, 217, 230, 230, 239, 239, 257, 257, 272, 272, 280, 280, 284, 284, 304, 304, 311, 311, 337, 337, 338, 338, 352, 352, 359, 359, 366, 366, 383, 383, 390, 390, 397, 397, 406, 406, 427, 427, 429, 429, 437, 437, 447, 447, 457, 457, 467, 467, 486, 486, 496, 496, 508, 508, 512, 512, 533, 533, 543, 543, 553, 553, 555, 555, 576, 576, 621, 621, 635, 635, 645, 645, 653, 653, 699, 699, 728, 728, 745, 745]}, "dispersion_cm-1": {"(ζ, 0, 0)": {"ζ = 0": [0, 0, 0, 120, 120, 150, 150, 169, 188, 189, 220, 230, 234, 234, 251, 254, 258, 260, 275, 275, 278, 278, 284, 307, 310, 314, 318, 321, 321, 322, 323, 347, 371, 373, 373, 374, 385, 388, 389, 389, 400, 400, 420, 422, 427, 429, 430, 430, 438, 441, 441, 449, 453, 454, 458, 459, 462, 467, 467, 474, 483, 483, 491, 504, 504, 506, 509, 540, 548, 559, 559, 559, 567, 585, 588, 595, 598, 603, 603, 603, 621, 642, 644, 682, 682, 683, 700, 718, 729, 734], "ζ = 1/4*": [77, 83, 124, 133, 136, 149, 169, 188, 202, 208, 208, 211, 235, 237, 243, 246, 252, 260, 261, 263, 272, 273, 283, 284, 307, 309, 315, 323, 330, 335, 340, 347, 357, 363, 371, 375, 376, 380, 382, 389, 392, 396, 401, 406, 410, 418, 422, 427, 432, 433, 437, 441, 443, 446, 460, 467, 470, 473, 481, 482, 490, 497, 501, 503, 507, 512, 524, 538, 543, 546, 550, 554, 565, 567, 576, 596, 613, 616, 616, 625, 625, 642, 645, 666, 689, 692, 723, 725, 736, 738], "ζ = 1/2": [132, 139, 152, 152, 155, 158, 169, 170, 192, 200, 208, 212, 220, 224, 244, 249, 250, 251, 269, 272, 279, 288, 290, 292, 294, 308, 313, 325, 327, 337, 339, 342, 344, 345, 359, 362, 364, 368, 374, 378, 379, 393, 404, 405, 409, 411, 420, 428, 430, 434, 441, 443, 444, 447, 451, 462, 466, 469, 484, 484, 488, 500, 508, 509, 509, 526, 528, 534, 537, 544, 550, 552, 554, 556, 570, 599, 609, 623, 629, 638, 639, 647, 652, 658, 696, 702, 727, 728, 741, 748]}, "(ζ, ζ, 0)": {"ζ = 0": [0, 0, 0, 120, 120, 150, 150, 169, 188, 189, 220, 230, 234, 234, 251, 254, 258, 260, 275, 275, 278, 278, 284, 307, 310, 314, 318, 321, 321, 322, 323, 347, 371, 373, 373, 374, 385, 388, 389, 389, 400, 400, 420, 422, 427, 429, 430, 430, 438, 441, 441, 449, 453, 454, 458, 459, 462, 467, 467, 474, 483, 483, 491, 504, 504, 506, 509, 540, 548, 559, 559, 559, 567, 585, 588, 595, 598, 603, 603, 603, 621, 642, 644, 682, 682, 683, 700, 718, 729, 734], "ζ = 1/3*": [143, 143, 149, 149, 152, 159, 165, 187, 188, 188, 205, 205, 231, 231, 237, 237, 256, 262, 267, 267, 271, 288, 289, 289, 298, 298, 317, 317, 335, 339, 339, 349, 349, 354, 354, 357, 372, 385, 385, 387, 392, 393, 393, 399, 399, 403, 409, 416, 416, 436, 436, 437, 437, 441, 441, 453, 464, 478, 488, 488, 498, 504, 509, 520, 520, 522, 530, 530, 537, 537, 550, 557, 557, 569, 569, 574, 608, 623, 634, 639, 639, 651, 651, 655, 714, 714, 719, 719, 737, 750], "ζ = 1/2": [132, 139, 152, 152, 155, 158, 169, 170, 192, 200, 208, 212, 220, 224, 244, 249, 250, 251, 269, 272, 279, 288, 290, 292, 294, 308, 313, 325, 327, 337, 339, 342, 344, 345, 359, 362, 364, 368, 374, 378, 379, 393, 404, 405, 409, 411, 420, 428, 430, 434, 441, 443, 444, 447, 451, 462, 466, 469, 484, 484, 488, 500, 508, 509, 509, 526, 528, 534, 537, 544, 550, 552, 554, 556, 570, 599, 609, 623, 629, 638, 639, 647, 652, 658, 696, 702, 727, 728, 741, 748]}, "(0, 0, ζ)": {"ζ = 0": [0, 0, 0, 120, 120, 150, 150, 169, 188, 188, 221, 230, 234, 234, 251, 251, 254, 260, 275, 275, 278, 278, 284, 307, 314, 318, 318, 321, 321, 323, 326, 347, 373, 373, 374, 381, 385, 385, 389, 389, 400, 400, 420, 420, 422, 429, 430, 430, 441, 441, 449, 453, 453, 458, 459, 459, 467, 467, 474, 474, 476, 483, 483, 504, 504, 506, 509, 509, 559, 559, 559, 559, 567, 585, 588, 588, 603, 603, 603, 603, 625, 642, 682, 682, 683, 683, 687, 700, 722, 729], "ζ = 1/4*": [37, 37, 58, 103, 103, 154, 162, 162, 185, 185, 223, 234, 236, 236, 238, 248, 248, 255, 277, 277, 279, 279, 305, 308, 313, 319, 319, 321, 321, 324, 327, 351, 369, 369, 370, 371, 373, 373, 400, 400, 403, 403, 423, 423, 427, 430, 430, 434, 442, 442, 446, 451, 451, 454, 461, 461, 466, 466, 475, 475, 481, 481, 482, 503, 504, 504, 508, 508, 559, 559, 559, 559, 570, 582, 587, 587, 603, 603, 603, 603, 629, 640, 682, 682, 682, 682, 693, 701, 724, 731], "ζ = 1/2": [72, 72, 72, 72, 112, 112, 176, 176, 176, 176, 227, 227, 242, 242, 242, 242, 244, 244, 279, 279, 279, 279, 311, 311, 319, 319, 320, 320, 320, 320, 347, 347, 361, 361, 366, 366, 366, 366, 405, 405, 405, 405, 428, 428, 428, 428, 437, 437, 444, 444, 446, 446, 446, 446, 464, 464, 464, 464, 478, 478, 478, 478, 493, 493, 506, 506, 506, 506, 559, 559, 559, 559, 576, 576, 587, 587, 603, 603, 603, 603, 636, 636, 682, 682, 682, 682, 700, 700, 729, 729]}}, "density_of_states": {"bin_width_cm-1": 40, "percent_of_modes": [0, 0, 1, 4, 4, 6, 8, 5, 8, 10, 10, 7, 9, 7, 4, 5, 4, 3, 4]}, "mean_frequency_cm-1": 414, "mean_frequency_by_element_cm-1": {"Li": 438, "Co": 301, "O": 402}, "debye_temperature_of_the_mean_frequency_K": 795, "widest_gap_cm-1": 0, "zero_point_energy_meV_per_atom": 77.1, "vibrational_free_energy_meV_per_atom": {"50 K": 77, "100 K": 76, "200 K": 72, "298 K": 60, "600 K": -8, "1000 K": -154}, "vibrational_entropy_J_per_K_mol_atoms": {"50 K": 0.3, "100 K": 2.0, "200 K": 7.9, "298 K": 14.1, "600 K": 28.6, "1000 K": 40.6}, "isochoric_heat_capacity_J_per_K_mol_atoms": {"50 K": 0.9, "100 K": 4.7, "200 K": 13.0, "298 K": 17.8, "600 K": 22.8, "1000 K": 24.1}, "isochoric_specific_heat_at_298_K_J_per_g_K": 1.27, "mean_on_site_force_constant_N_per_m": {"Li": 86, "Co": 477, "O": 181}, "rms_displacement_along_one_axis_at_298_K_Å": {"Li": 0.105, "Co": 0.069, "O": 0.083}, "rms_displacement_along_one_axis_at_0_K_Å": {"Li": 0.08, "Co": 0.038, "O": 0.058}, "rms_displacement_by_axis_at_298_K_Å": {"Li": {"c": 0.104, "perpendicular to c": 0.105}, "Co": {"c": 0.068, "perpendicular to c": 0.069}, "O": {"c": 0.083, "perpendicular to c": 0.084}}}, "ground_state": {"method": "r²SCAN+U", "program": "dft", "energy_above_hull_meV_per_atom": 26, "magnetic_order": "ferromagnetic", "kind_of_order_is_decided_in_this_method": false}, "notes_on_the_results": {"notes": ["The zone's boundary is listed only where a wave doubles the cell. The softest mode there has 45% of its kinetic energy on O, 31% on Co and 24% on Li, and moves the atoms mostly perpendicular to c.", "The spectrum has no gap wider than 6 cm⁻¹.", "The forces are those of its calculated ferromagnetic order at 0 K."]}, "run_times": {"this_property": ["r²SCAN+U single point, 81 runs (spin-polarised): from 22 s (30 atoms, 144 k-points) to 2.0 min (60 atoms, 72 k-points) on 16 vCPUs (AMD EPYC), summing to 1.8 h.", "PBEsol+U single point, 3 runs (30 atoms, spin-polarised): from 11 s (75 k-points) to 73 s (192 k-points) on 4 vCPUs, summing to 2.1 min.", "PBEsol+U relaxation, 2 runs (30 atoms, spin-polarised): 21 s (75 k-points, 6 steps) and 27 s (81 k-points, 2 steps) on 4 vCPUs.", "PBEsol+U single point with band energies (30 atoms, 196 k-points, bands at 61 k-points, spin-polarised): 4 s on one H100 GPU.", "PBEsol+U single point with band energies (30 atoms, 196 k-points, bands at 8 k-points, spin-polarised): 32 s on 4 vCPUs (Intel Xeon 6975P-C).", "PBEsol+U DFPT permittivity and Born charges with their ground state (30 atoms, 108 k-points, further k-points of its own for the field's response, spin-polarised): 40 s on 16 vCPUs (AMD EPYC).", "phonopy, phonon spectrum and thermal properties from given force constants (30 atoms): 8 s on 4 vCPUs (AMD EPYC).", "phonopy, phonon density of states from given force constants (30 atoms): 5 s on 4 vCPUs (AMD EPYC).", "phonopy, phonon dispersion from given force constants (30 atoms): 2 s on 4 vCPUs (AMD EPYC).", "Together these used 30 vCPU-hours and 4 s of an H100."]}}